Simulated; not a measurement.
{"formula": "CsSbF6", "space_group": "R-3", "property": "point defect", "of": {"defect": "interstitial F"}, "method": {"name": "HSE06 supercell at one k-point, with the atoms held where r²SCAN left them after a search in PBEsol, and corrected for its size", "program": "VASP 6.6.1, with our DFT code for the band gap and the permittivities, and pydefect 0.10.1 for the correction"}, "notes": ["Charges from +1 to −1 were calculated, in a supercell of 48 atoms whose images lie 9.5 Å apart. There, at one mean-value k-point, away from Γ, VASP relaxed nine defect structures with PBEsol, and then, with r²SCAN, the best at each charge that the defect held. A relaxation stops, often at its first step in the second functional, once it is predicted to gain under 4 meV more in the first or 8 meV in the second, and that gain is counted. One that runs out of steps may have up to 50 meV left. The size correction (after Kumagai and Oba) uses a static permittivity of 4.6 to 4.8 by axis.", "VASP then ran HSE06 on three of the defect's structures and on the perfect cell, with the atoms held. Those are the states that were stable in r²SCAN or might become so, and the hybrid hasn't tested any other charge. The valence-band top is the perfect cell's highest level, moved by r²SCAN's step from its k-point to the true top, and the gap of 7.9 eV is HSE06's by our DFT code. These values leave out spin–orbit coupling, which hardly changes the ground state's gap.", "Each charge's spin was chosen at a k-point that splits degenerate levels, and in PBEsol unless another came close there, so a higher one may be the true one. Only its likeliest places were calculated, so a lower one may have been missed. Only the nearest neighbours are listed, so longer bonds may be left out.", "The remaining notes are on the crystal's structure and ground state.", "The gap of a halide in r²SCAN is typically 25 to 35% too narrow, by our tests."], "caution": "Some of these results are doubtful; see the notes after them.", "values": {"host_band_gap_eV": 7.85, "stable_charges": [1, 0, -1], "transition_levels": [{"charges": "+1/0", "above_valence_band_eV": 1.32, "below_conduction_band_eV": 6.53}, {"charges": "0/-1", "above_valence_band_eV": 3.3, "below_conduction_band_eV": 4.55}]}, "structure": {"cell": {"a": 7.867, "c": 8.088}, "sites": [["Cs", "3a", 0, 0, 0], ["Sb", "3b", 0, 0, 0.5], ["F", "18f", 0.051, 0.2156, 0.6376]], "relaxed_in": "r²SCAN", "starting_structure": "a measured one from the Crystallography Open Database"}, "ground_state": {"method": "r²SCAN", "program": "our DFT code", "energy_above_hull_meV_per_atom": 0, "magnetic_order": "none"}, "notes_on_the_results": {"notes": ["As the Fermi level rises through the gap, the defect's charge goes from +1 to 0, then −1. (+1/0) lies 1.32 eV above the valence-band top and 6.53 eV below the conduction-band bottom. (0/−1) lies 3.30 eV above the valence-band top and 4.55 eV below the conduction-band bottom.", "Counting from the valence-band top, the study from r²SCAN's energies, in the same gap, has (+1/0) at 1.44 eV; (0/−1) at 3.50 eV.", "At a charge of −1, it has 1 Sb at 1.99 Å and 2 F at 2.29 to 2.32 Å, and one F atom has moved 1.0 Å away from it. At a charge of 0, with one unpaired electron and 91% of the atoms' spin on two F, it has 2 F at 1.99 to 2.24 Å and 1 Sb at 2.05 Å, and one F atom has moved 0.8 Å away from it. At a charge of +1, it has 2 F at 1.66 to 1.72 Å.", "At a charge of 0, HSE06 leaves a force of 1.0 eV/Å, net of any in the perfect cell, on an atom, so that state might gain up to some tenths of an eV by relaxing.", "In the study in r²SCAN, the last hole at a charge of +1 is bound hardly more deeply, if at all, than one that traps itself in the perfect crystal, which gains 1.59 eV with its self-interaction avoided. So it may belong or pass to the host, and that charge may not be stable. HSE06 often makes so wide a gap too narrow, by a few tenths of an eV or, in the widest, by over 2 eV, so levels may lie further from one edge or both than is given, and one just inside the true gap may be missed."], "on_the_method": {"known_error": "This sort of defect wasn't checked systematically, but donors' levels deeper than 0.1 eV were 0.3 eV from measured ones on average, and anion vacancies' 0.5 eV."}}, "run_times": {"this_property": ["Our DFT code, r²SCAN single point (8 atoms, 81 k-points): 8 s on 4 vCPUs (Intel Xeon).", "Our DFT code, HSE06 single point with band energies (8 atoms, 54 k-points, bands at 1 k-point): 19 s on 16 vCPUs (AMD EPYC).", "Our DFT code, r²SCAN single point with band energies (8 atoms, 128 k-points, bands at 4 k-points): 13 s on 4 vCPUs (Intel Xeon).", "Our DFT code, r²SCAN DFPT Γ-point phonons, permittivity and Born charges with their ground state (8 atoms, 81 k-points, further k-points of its own for the field's response): 20 s on 16 vCPUs (AMD EPYC).", "pydefect, finite-size charge corrections, 11 runs: 2 s each on 4 vCPUs, summing to 22 s.", "Its runs, timed or not, include those on the perfect crystal, and the semilocal search for the defect's structures."]}}